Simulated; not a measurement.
{"formula": "GaGeI", "space_group": "Cmcm", "property": "electric field gradients and quadrupole couplings", "method": {"name": "r²SCAN+rVV10", "program": "dft", "known_error": "In our tests on 74 crystals, 83 quadrupole couplings of various elements lay typically 10% from the measured ones, and within 25% four times in five, though small ones can be far off."}, "notes": ["The gradients are for atoms at rest. Vzz is the tensor's principal value of largest size. A coupling is the size of eQVzz/h, for the isotope's tabulated quadrupole moment Q (Stone, IAEA, INDC(NDS)-0833, 2021).", "Spin–orbit coupling is left out, which can move the gradients at and beside I. In our tests it moved some heavy elements' by next to nothing, and Bi's in Bi₂Se₃ by over half."], "caution": "The crystal's structure or ground state is in some doubt; see the notes after the results.", "structure": {"cell": {"a": 4.257, "b": 21.024, "c": 4.009}, "sites": [["Ga", "4c", 0, 0.0907, 0.25], ["Ge", "4c", 0, 0.5343, 0.25], ["I", "4c", 0, 0.8218, 0.25]], "relaxed_in": "r²SCAN+rVV10", "starting_structure": "a calculated one from the Open Quantum Materials Database"}, "values": {"sites": {"Ga": {"Vzz_1e21_V_per_m2": -15.8, "asymmetry": 0.4, "isotope": "69Ga", "quadrupole_coupling_size_MHz": 65.3, "highest_NQR_line_MHz": 33.5}, "Ge": {"Vzz_1e21_V_per_m2": -2.78, "asymmetry": 0.51, "isotope": "73Ge", "quadrupole_coupling_size_MHz": 13.2, "highest_NQR_line_MHz": 2.15}, "I": {"Vzz_1e21_V_per_m2": -46.2, "asymmetry": 0.29, "Vzz_axis": "along a", "isotope": "127I", "quadrupole_coupling_size_MHz": 769, "highest_NQR_line_MHz": 227}}}, "ground_state": {"method": "r²SCAN+rVV10", "program": "dft", "energy_above_hull_meV_per_atom": 0, "magnetic_order": "none"}, "notes_on_the_results": {"notes": ["By Löwdin's projections, I's p orbital along the axis of Vzz holds 1.93 electrons, and the two across it 1.59 each on average. These counts move charge from anions to cations, so they compare only between sites with like neighbours, and to about 0.03 electron. In our tests such counts followed large changes of a gradient, but not always those of about 10%.", "The remaining notes are on the crystal's structure and ground state.", "In r²SCAN+rVV10, a gap as narrow as this crystal's is often half the real one, or less."]}, "run_times": {"this_property": ["r²SCAN+rVV10 single point with electric field gradients (6 atoms, 243 k-points): 19 s on 4 vCPUs (Intel Xeon).", "r²SCAN+rVV10 single point (6 atoms, 243 k-points): 24 s on 4 vCPUs (Intel Xeon).", "Together these used 2.9 vCPU-minutes."]}}